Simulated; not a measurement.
{"formula": "Sc4Ag2In5", "space_group": "P2/m", "property": "electric field gradients and quadrupole couplings", "method": {"name": "r²SCAN", "program": "dft", "known_error": "In our tests on 74 crystals, none a known magnet or with a U, 83 quadrupole couplings lay typically 10% from the measured ones, but small ones can be far off, and in four salts with nearly degenerate d orbitals Fe's Mössbauer splittings were mostly 1.6 to 3 times too large."}, "notes": ["The gradients are for atoms at rest. Vzz is the tensor's principal value of largest size. A coupling is the size of eQVzz/h, for the isotope's tabulated quadrupole moment Q (Stone, IAEA, INDC(NDS)-0833, 2021). A site's number counts its element's sites in the structure's order.", "Spin–orbit coupling is left out, which can move the gradients at and beside In. In our tests it moved some heavy elements' by next to nothing, and Bi's in Bi₂Se₃ by over half.", "The gradients are those of the magnetic state, whose order, uneven filling of the orbitals or slight distortion can give a site a gradient or an asymmetry that the structure's symmetry forbids. Where it makes a site's atoms differ, the largest is given. An NQR line leaves out the hyperfine field of that order, which would split it."], "caution": "Some of these results are doubtful; see the notes after them.", "structure": {"cell": {"a": 7.555, "b": 3.279, "c": 9.744, "beta": 94.7}, "sites": [["Sc", "2m", 0.2373, 0, 0.5604], ["Sc", "2m", 0.3264, 0, 0.1182], ["Ag", "2n", 0.4331, 0.5, 0.3657], ["In", "1b", 0, 0.5, 0], ["In", "2n", 0.0575, 0.5, 0.3109], ["In", "2n", 0.3246, 0.5, 0.8408]], "relaxed_in": "r²SCAN", "starting_structure": "a calculated one from the Alexandria database"}, "values": {"sites": {"Sc1": {"Vzz_1e21_V_per_m2": 1.62, "asymmetry": 0.52, "isotope": "45Sc", "quadrupole_coupling_size_MHz": 8.62, "highest_NQR_line_MHz": 1.79}, "Sc2": {"Vzz_1e21_V_per_m2": -1.14, "asymmetry": 0.98, "isotope": "45Sc", "quadrupole_coupling_size_MHz": 6.08, "highest_NQR_line_MHz": 1.17}, "Ag": {"Vzz_1e21_V_per_m2": 11.3, "asymmetry": 0.52}, "In1": {"Vzz_1e21_V_per_m2": -14.9, "asymmetry": 0.39, "Vzz_axis": "at 61° to its shortest bond (to In)", "isotope": "115In", "quadrupole_coupling_size_MHz": 279, "highest_NQR_line_MHz": 45.8}, "In2": {"Vzz_1e21_V_per_m2": -8.28, "asymmetry": 0.2, "Vzz_axis": "at 25° to its shortest bond (to Ag)", "isotope": "115In", "quadrupole_coupling_size_MHz": 155, "highest_NQR_line_MHz": 25.7}, "In3": {"Vzz_1e21_V_per_m2": -8.29, "asymmetry": 0.36, "Vzz_axis": "at 35° to its shortest bond (to Ag)", "isotope": "115In", "quadrupole_coupling_size_MHz": 155, "highest_NQR_line_MHz": 25.5}}}, "ground_state": {"method": "r²SCAN", "program": "dft", "energy_above_hull_meV_per_atom": 45, "magnetic_order": "antiferromagnetic", "kind_of_order_is_decided_in_this_method": false}, "notes_on_the_results": {"notes": ["By Löwdin's projections, In1's p orbital along the axis of Vzz holds 0.93 electrons, and the two across it 0.67 each on average; In2's p orbital along the axis of Vzz holds 0.95 electrons, and the two across it 0.76 each on average; In3's p orbital along the axis of Vzz holds 0.95 electrons, and the two across it 0.77 each on average. These counts move charge from anions to cations, so they compare only between sites with like neighbours, and to about 0.03 electron. In our tests such counts followed large changes of a gradient, but not always those of about 10%.", "At Sc1, Sc2 and Ag, a coarser mesh of k-points may change the gradient by up to a quarter, or by 0.04 × 10²¹ V/m² where it is small.", "Where the asymmetry is near 1, Vzz's sign and axis say little.", "The remaining notes are on the crystal's structure and ground state.", "The magnetic order is undecided, since the lowest states are too close to rank with confidence. Only some starts reach its moments, and DFT often gives such a metal moments that the real one lacks, so this one's may not be real."]}, "run_times": {"this_property": ["r²SCAN single point with electric field gradients, 2 runs (22 atoms, spin-polarised): 2.9 min (192 k-points) and 5.7 min (392 k-points) on 16 vCPUs (AMD EPYC).", "r²SCAN single point (22 atoms, 200 k-points, spin-polarised): 4.5 min on 16 vCPUs (AMD EPYC).", "Together these used 3.5 vCPU-hours."]}}